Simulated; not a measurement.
{"formula": "BeP2", "space_group": "P4_12_12", "property": "Seebeck coefficient against doping and temperature", "of": {"carriers": "holes"}, "method": {"name": "Boltzmann equation at a constant relaxation time, on HSE06's bands with spin–orbit coupling, as our own script fitted them to its levels and r²SCAN's", "program": "The DFT code and BoltzTraP2 26.3.1", "known_error": "In our only tests with gaps over 1 eV in r²SCAN, on three oxides and TiCoSb, whose gaps reach 2.2 eV, it fell short of all 14 measured coefficients, typically by a third. Our checks add no k-points between the lines that a note describes, so a value can occasionally be off by several times what they show, above all where many bands cross near an edge, as in a supercell."}, "notes": ["Each mass is that of one parabolic band with as many holes and the same conductivity or Seebeck coefficient.", "The values without an axis are for grains of all orientations side by side.", "While one sign of carrier conducts, the coefficient depends on how the relaxation time changes with energy, and not on its length. The second set of values has scattering in proportion to the density of states, which in doped crystals missed measurements by more, nearly always falling short, and sometimes had the wrong sign.", "Doping only moves the Fermi level in the static crystal's bands, which is crude at 10²¹ per cm³. Phonon drag and polarons are left out, and whether the crystal can be so doped or so heated isn't calculated.", "The remaining notes are on the crystal's structure and ground state.", "The gap in r²SCAN is typically 20 to 30% too narrow, by our tests."], "caution": "Some of these results are doubtful; see the notes after them.", "values": {"net_doping_per_cm3": [1e+18, 1e+19, 1e+20, 1e+21], "seebeck_coefficient_microvolt_per_K": {"300 K": [531, 334, 151, 51], "600 K": [634, 436, 246, 105], "900 K": [709, 511, 317, 153]}, "seebeck_coefficient_with_scattering_by_density_of_states_microvolt_per_K": {"300 K": [484, 288, 104, -13], "600 K": [565, 367, 173, 14], "900 K": [624, 426, 230, 56]}, "seebeck_coefficient_by_axis_microvolt_per_K": {"a": {"300 K": [532, 336, 154, 62], "600 K": [643, 445, 256, 119], "900 K": [723, 525, 332, 168]}, "c": {"300 K": [529, 332, 149, 40], "600 K": [625, 428, 236, 89], "900 K": [694, 496, 301, 134]}}, "conductivity_over_relaxation_time_1e18_per_ohm_m_s": {"300 K": [0.047, 0.46, 4.3, 27], "600 K": [0.036, 0.36, 3.4, 23], "900 K": [0.026, 0.26, 2.5, 19]}, "conductivity_over_relaxation_time_by_axis_1e18_per_ohm_m_s": {"a": {"300 K": [0.033, 0.33, 3.1, 21], "600 K": [0.026, 0.26, 2.5, 19], "900 K": [0.02, 0.2, 2.0, 16]}, "c": {"300 K": [0.073, 0.73, 6.7, 39], "600 K": [0.054, 0.54, 5.1, 32], "900 K": [0.038, 0.37, 3.6, 26]}}, "undoped_seebeck_coefficient_microvolt_per_K": {"900 K": -46}, "undoped_seebeck_coefficient_with_scattering_by_density_of_states_microvolt_per_K": {"900 K": -250}, "undoped_seebeck_coefficient_by_axis_microvolt_per_K": {"a": {"900 K": -117}, "c": {"900 K": null}}, "undoped_conductivity_over_relaxation_time_1e18_per_ohm_m_s": {"900 K": 2.3e-05}, "undoped_conductivity_over_relaxation_time_by_axis_1e18_per_ohm_m_s": {"a": {"900 K": 1.9e-05}, "c": {"900 K": 3.2e-05}}, "undoped_carriers_of_each_sign_per_cm3": {"900 K": 430000000000000.0}, "fermi_level_below_the_valence_band_top_eV": {"300 K": [-0.1, -0.04, 0.04, 0.2], "600 K": [-0.26, -0.14, -0.01, 0.17], "900 K": [-0.45, -0.28, -0.09, 0.12]}, "conductivity_mass_in_electron_masses": {"300 K": [0.61, 0.61, 0.66, 1.0], "600 K": [0.79, 0.79, 0.84, 1.2], "900 K": [1.1, 1.1, 1.1, 1.5]}, "seebeck_mass_in_electron_masses": {"300 K": [1.3, 1.3, 1.3, 1.7], "600 K": [1.5, 1.5, 1.5, 1.9], "900 K": [1.8, 1.8, 1.8, 2.1]}, "highest_power_factor_over_relaxation_time_1e10_W_per_m_K2_s": {"300 K": 9.9, "600 K": 26, "900 K": 45}, "doping_at_that_power_factor_per_cm3": {"300 K": 1e+20, "600 K": 5e+20, "900 K": 1e+21}, "seebeck_coefficient_at_that_power_factor_microvolt_per_K": {"300 K": 146, "600 K": 136, "900 K": 153}, "gap_of_these_bands_eV": 2.09}, "structure": {"cell": {"a": 4.798, "c": 17.114}, "sites": [["Be", "8b", 0.1467, 0.343, 0.303], ["P", "8b", 0.0083, 0.9827, 0.6257], ["P", "8b", 0.1696, 0.6798, 0.0525]], "relaxed_in": "r²SCAN", "starting_structure": "a guess, made by putting other elements into another crystal's structure, and relaxing or resizing it with learned potentials"}, "ground_state": {"method": "r²SCAN", "program": "dft", "energy_above_hull_meV_per_atom": 22, "magnetic_order": "none"}, "notes_on_the_results": {"notes": ["The bands are r²SCAN's, corrected by a fit to HSE06's own levels at 36 k-points. Near the edges the fit misses a point that is left out of it by about 2 meV, on average.", "The bands have a gap of 2.09 eV, against a gap of 1.54 eV in r²SCAN with spin–orbit coupling.", "The sums count the calculated bands' states within 1.2 eV of the band edges, with BoltzTraP2's limit on the Fermi function's argument (fd._FD_XMAX) set to 60. For the second set, our script finds the mean squared velocity at each energy in bins of 0.005 meV, on up to eight randomly shifted k-meshes.", "BoltzTraP2 interpolated the bands from 612 k-points that symmetry leaves distinct, and misses further points near the edges by about 1 meV. The crystal's lattice planes lie up to 17.1 Å apart, so each k-point near a band edge was put on a line of 16 across the zone, at right angles to those planes. As a check, the sums were repeated with lines of half as many, and with a Fourier series that is smoother from one line to the next, each time with other random shifts. That changes the given tables of Seebeck coefficients and conductivities by 5% or less, with a coefficient's size taken as at least 86 μV/K and at most 500. Any that it changes by over 5%, or doesn't give, is null, as is an axis's coefficient wherever its conductivity is. So is any mass or power factor that rests on one, or itself changes by over 10%, or whose best doping isn't settled.", "The undoped values hang on the gap, and the coefficient above all on the assumption that electrons and holes have the same relaxation time. At 900 K they hold only for a perfect crystal, since a real one's defects can outnumber so few carriers. At 300 and 600 K so few carriers cross the gap that they aren't given.", "The highest power factor is sought among the dopings of 10¹⁷ to 10²¹ per cm³ that give the coefficient the carriers' own sign, and leave the Fermi level within 0.5 eV of the gap. At 900 K it is still rising at one of those limits.", "The remaining notes are on the crystal's structure and ground state.", "The crystal lies 22 meV per atom above another structure of this formula, one from the Materials Project in space group C2/c."]}, "run_times": {"this_property": ["r²SCAN+SOC single point with band energies, 6 runs (24 atoms, 32 k-points): from 13 s (bands at 4 k-points) to 85 s (bands at 107 k-points) on 16 vCPUs (AMD EPYC), summing to 3.7 min.", "Gaussian-process model of a hybrid's correction to the bands, 3 runs: 2 to 3 s each on 4 vCPUs (Intel Xeon), summing to 7 s.", "HSE06+SOC single point with band energies, 2 runs (24 atoms, 16 k-points, light settings): 3.7 min (bands at 12 k-points) and 5.6 min (bands at 18 k-points) on 16 vCPUs (AMD EPYC).", "r²SCAN+SOC single point with band energies, 4 runs (24 atoms, 32 k-points): from 89 s (bands at 112 k-points) to 7.3 min (bands at 111 k-points) on 16 vCPUs (Intel Xeon), summing to 18 min.", "BoltzTraP2, band interpolation and Boltzmann transport, 3 runs (24 atoms, 38 bands): from 35 s (326 irreducible k-points) to 49 s (612 irreducible k-points) on 4 vCPUs (AMD EPYC), summing to 2.2 min.", "Together these used 8.5 vCPU-hours."]}}